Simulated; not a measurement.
{"formula": "Tc", "space_group": "P6_3/mmc", "property": "relaxed structure and ground state", "method": {"name": "PBEsol", "program": "dft", "in_general": "The crystal is relaxed with density functional theory in a plane-wave PAW code, using PBEsol, a GGA functional, with spin. DFT starts from a learned potential's guess (PET-MAD or PET-OMat) where that lies near the starting structure, and from the starting structure too where the guess goes far. A few collinear magnetic orders are tried wherever a moment survives, and the relaxation keeps the starting symmetry unless such an order lowers it. All this is at 0 K, for perfectly ordered crystals, without zero-point energy, spin–orbit coupling, a Hubbard U or long-range dispersion forces."}, "notes": ["Technetium has no stable isotope, so this crystal is radioactive."], "structure": {"cell": {"a": 2.724, "c": 4.358}, "sites": [["Tc", "2c", "1/3", "2/3", 0.25]], "relaxed_in": "PBEsol", "starting_structure": "a measured one from the Crystallography Open Database", "before_relaxation": {"space_group": "P6_3/mmc", "cell": {"a": 2.74, "c": 4.398}, "sites": [["Tc", "2c", "1/3", "2/3", 0.25]]}}, "values": {"volume_Å3_per_atom": 14.0, "density_g_per_cm3": 11.61, "formation_energy_eV_per_atom": 0.0, "band_gap_eV": 0.0, "magnetic_order": "none"}, "measured": ["Measured at an unlisted temperature: a = 2.740 Å and c = 4.398 Å (Trzebiatowski and Rudzinski, Journal of the Less-Common Metals 6, 244, 1964; COD 1541062). The relaxed volume is 2.1% smaller."], "notes_on_the_results": {"notes": ["Relaxed Tc: space group P6_3/mmc, 2 atoms in the primitive cell, 14.00 Å³ per atom, 11.61 g/cm³", "Neighbours: Tc has 12 Tc (6 at 2.69 and 6 at 2.72 Å) [anticuboctahedron].", "Formation energy: 0.000 eV per atom, from hcp Tc (space group P6_3/mmc).", "Magnetism: no moments. No lower state came from starting with parallel or opposed spins.", "Band gap (PBEsol): none, so it is a metal. The density of states at the Fermi level, averaged over about 0.1 eV, is 0.92 per eV per atom."]}, "run_times": {"this_calculation": ["PBEsol single point, 7 runs: from 1 s (2 atoms, 384 k-points, spin-polarised) to 9 s (4 atoms, 1,280 k-points, spin-polarised, light settings) on 4 vCPUs, summing to 30 s.", "PBEsol relaxation, 2 runs (2 atoms): 11 s (8,640 k-points, 5 steps) and 24 s (3,888 k-points, 6 steps) on 4 vCPUs.", "PBEsol single point with band energies (2 atoms, 1,764 k-points, bands at 502 k-points): 3 s on 4 vCPUs (AMD EPYC).", "Together these used 4.5 vCPU-minutes."]}}